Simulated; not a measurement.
{"formula": "Nb6FePt", "space_group": "Pm-3", "property": "plasma frequency and Fermi velocity", "method": {"name": "r²SCAN", "program": "The DFT code and BoltzTraP2 26.3.1", "known_error": "In our tests on 28 metals, its plasma frequencies missed the measured ones by 13% in the median and were mostly too high, most of all in the magnets Fe and FeSn, at 1.7 and 2.6 times the measured."}, "notes": ["BoltzTraP2 interpolated the bands from 119 irreducible k-points. The sums over the Fermi surface are at 300 K, without spin–orbit coupling. The plasma frequency is Drude's, unscreened. All electrons are taken to have one mean free path λ, which isn't calculated. Correlations that make electrons heavier are left out.", "These are the figures of the magnetic order that is given, and can change much with that order.", "The remaining notes are on the crystal's structure and ground state.", "r²SCAN puts the magnetic metals Cr, Fe and Co too low in energy beside many of their compounds, so one that has been made can seem unstable, most of all where that element is among its competing phases.", "r²SCAN can give a metal moments that are too large, or that the real one lacks, and can choose the wrong order."], "values": {"plasma_frequency_eV": 2.48, "rms_fermi_velocity_1e5_m_per_s": 2.45, "resistivity_times_mean_free_path_1e-16_ohm_m2": 21.1}, "structure": {"cell": {"a": 5.143}, "sites": [["Nb", "6f", 0.2471, 0, 0.5], ["Fe", "1a", 0, 0, 0], ["Pt", "1b", 0.5, 0.5, 0.5]], "relaxed_in": "r²SCAN", "starting_structure": "a calculated one, made by putting other elements into a structure from the Materials Project or the Crystallography Open Database and relaxing it with the learned potential PET-OMat"}, "ground_state": {"method": "r²SCAN", "program": "dft", "energy_above_hull_meV_per_atom": 21, "magnetic_order": "antiferromagnetic"}, "notes_on_the_results": {"notes": ["On their own k-mesh, these sums have 0.66 states per eV and atom at the Fermi level."]}, "run_times": {"this_property": ["r²SCAN single point with band energies, 5 runs (16 atoms, 7×7×7 k-mesh, spin-polarised): from 16 s (bands at 24 k-points) to 76 s (bands at 320 k-points) on 16 vCPUs (AMD EPYC), summing to 3.4 min.", "BoltzTraP2, band interpolation and Boltzmann transport, 3 runs (16 atoms, 20 bands): from 6 s (119 irreducible k-points) to 8 s (24 irreducible k-points) on 4 vCPUs (AMD EPYC), summing to 21 s.", "Together these used 55 vCPU-minutes."]}}